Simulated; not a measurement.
{"what": "The least recoil energy that knocks Cl off a surface, as in sputtering and in the ion step of plasma atomic layer etching", "surface": "bare Ge(100), with buckled dimers (p(2×2)), then modified (added Cl: 12 in the cell, or 9.4 per nm²)", "kick": "It's given to the Cl atom, along the outward normal.", "series": "Other records change the material, its ending, the modifier, its coverage, the kicked atoms or the angle.", "method": "Born–Oppenheimer molecular dynamics in plane-wave PAW DFT, with r²SCAN in VASP, a cutoff of 400 eV and no dipole correction. It has a shifted 2×2 mesh, Gaussian smearing of 0.08 eV, whose free energy it follows, and the PAW files Cl, Ge and H.", "search": "The kicked atoms are given one common velocity, and the rest start still, at 0 K. Velocity Verlet moves them on VASP's forces, with no thermostat and a time step that keeps each move under about 0.1 Å. As bonds stretch, the electrons are solved again from spin-polarised starts, and a lower state is taken. A trial near the threshold then goes back to about where that state became the lower. The energy that it still gains is added to the outward motion of the kicked atoms and their ligands. A trial ends once the leading atom has turned back, or has come clear, with whatever it carries, by 2.5 Å more than the covalent radii's sum and at least 4 Å, or by 0.8 Å less once it's over the whole slab and pulled by under 0.2 eV/Å. One that does neither in 1.6 ps or 700 steps, or that nears the slab's next image, counts as not leaving. One that is clear counts as leaving if it has energy to spare. That is its kinetic energy along the normal, less the binding that remains and the numerical drift of the total energy, of which a hot molecule, or one with atoms that weren't kicked, is charged only its rise's share. The binding comes from the slab and the fragment calculated apart, each neutral and as it stands. Kicks are tried until one that takes it off and one that doesn't lie within 6%. That assumes that a stronger kick never does less, which can fail where the atom runs into others or can take them with it. Where that seemed likely, a weaker kick was tried too.", "limits": "This is one site and one direction, and counts only the first flight. What leaves is taken to be neutral, and the electrons stay in their lowest state that was found. Their total spin is free to change, which a real flight may be too quick for, and would then cost more. There are no vibrations, which would spread the threshold, and no spin–orbit coupling, which would lower it for a heavy open-shell atom. It isn't the ion energy at which sputtering begins, since an ion passes on only part of its energy, and that has to be turned outwards.", "check_against_measurements": "Three thresholds in r²SCAN were checked against electron-beam damage. A threshold's largest part is the energy to free an atom, which was checked by 24 elements' cohesive energies, without zero-point or spin–orbit terms. In r²SCAN those are a mean of 0.36 eV (6%) off, and the differences between elements 0.51 eV (25%), of which 94% have the right sign. The three thresholds meet the marks that were set beforehand, but those differences miss theirs, of 20%, so a comparison between elemental solids is rough. Its bonds to other elements weren't checked.", "slab": "Cl₁₂Ge₅₆H₁₆, over 128 Å². The slab was cut from the bulk crystal, with 7 atomic layers and an H-capped back. The lowest 2 layers and their H are held. Of the surface before its modification: The p(2×2) buckling stands in for the real face's closely related c(4×2). The modified layer is the lowest, in r²SCAN+rVV10 in our DFT code, of those that learned potentials proposed after 11,914 trial structures. A plasma leaves a layer that is less ordered, and often thicker. Its lattice is r²SCAN+rVV10's, from our DFT code. Its free atoms were relaxed in r²SCAN in VASP, to a largest force of 0.03 eV/Å.", "threshold_in_r²SCAN": {"eV": 3.81, "between_eV": [3.701, 3.905], "found": "where the spare energy vanishes, by interpolation", "the_Cl_leaves_just_above_it_as": "Cl₂Ge"}, "the_kicked_atoms": {"about": "In r²SCAN, before the kick. Bonds are judged by distance, up to 1.25 times the covalent radii's sum, but none is counted between a compound's cations, and only one for an H on a non-metal. Bader's charges scatter by about 0.1 e between like atoms, and divide a bond between the host's own atoms unreliably.", "kicked_mass_Da": 35.5, "depth_of_the_Cl_under_the_highest_atom_Å": 0.0, "bonds_to_the_rest_Å": {"Cl–Ge": [2.13]}, "Bader_charges_e": {"the_kicked_Cl": -0.46, "mean_of_the_atoms_that_hold_it": {"Ge": 1.34}}, "the_slab's_gap_on_these_k_points_eV": 1.35}, "frozen_removal_energy": {"about": "The energy to take the kicked atoms far away with every atom frozen, theirs and the slab's, as single points on the r²SCAN structure. The slab and the free atoms are each neutral, and each the lowest that a few starting spins led to. The other methods start from r²SCAN's electronic states, and only rVV10 has long-range dispersion. Nothing relaxes, so it's more than a desorption energy.", "eV": {"r²SCAN": 3.46, "r²SCAN+rVV10": 3.56, "PBEsol": 3.69, "RPBE": 3.11, "HSE06": 3.45}, "the_methods": "agree that it costs energy", "spread_eV": 0.57, "spread_%_of_r²SCAN's": 16.6, "moments_in_r²SCAN_μB": {"free Cl": 1, "the slab that is left": 1.0}}, "trials_in_r²SCAN": [{"kick_eV": 3.146, "outcome": "the Cl turned back", "after_fs": 279, "steps_calculated": 70, "highest_rise_Å": 2.27, "gained_by_changes_of_spin_state_eV": 0.03, "drift_of_the_total_energy_%_of_the_kick": 5.6}, {"kick_eV": 3.508, "outcome": "Cl₂Ge comes clear, but would fall back", "after_fs": 639, "steps_calculated": 158, "highest_rise_Å": 2.86, "binding_that_remains_eV": 0.1, "spare_eV": -0.1, "gained_by_changes_of_spin_state_eV": 0.02, "drift_of_the_total_energy_%_of_the_kick": 6.5}, {"kick_eV": 3.701, "outcome": "Cl₂Ge comes clear, but would fall back", "after_fs": 616, "steps_calculated": 154, "highest_rise_Å": 2.93, "binding_that_remains_eV": 0.05, "spare_eV": -0.03, "gained_by_changes_of_spin_state_eV": 0.03, "drift_of_the_total_energy_%_of_the_kick": 8.0}, {"kick_eV": 3.905, "outcome": "Cl₂Ge leaves", "after_fs": 426, "steps_calculated": 115, "highest_rise_Å": 2.89, "spare_eV": 0.03, "gained_by_changes_of_spin_state_eV": 0.01, "drift_of_the_total_energy_%_of_the_kick": 5.0}, {"kick_eV": 4.594, "outcome": "Cl comes clear, but would fall back", "after_fs": 173, "steps_calculated": 62, "highest_rise_Å": 3.79, "kinetic_energy_along_the_normal_eV": 0.18, "binding_that_remains_eV": 0.32, "spare_eV": -0.18, "gained_by_changes_of_spin_state_eV": 0.03, "drift_of_the_total_energy_%_of_the_kick": 0.9}, {"kick_eV": 4.847, "outcome": "Cl leaves", "after_fs": 109, "steps_calculated": 46, "highest_rise_Å": 3.31, "kinetic_energy_along_the_normal_eV": 0.69, "binding_that_remains_eV": 0.25, "spare_eV": 0.4, "drift_of_the_total_energy_%_of_the_kick": 0.8}, {"kick_eV": 5.145, "outcome": "Cl leaves", "after_fs": 90, "steps_calculated": 43, "highest_rise_Å": 3.15, "kinetic_energy_along_the_normal_eV": 1.15, "binding_that_remains_eV": 0.23, "spare_eV": 0.87, "gained_by_changes_of_spin_state_eV": 0.03, "drift_of_the_total_energy_%_of_the_kick": 0.8}], "the_slowest_flight_that_left": {"about": "In r²SCAN, after the kick of 3.905 eV. The rise, the kinetic energy and the pull are along the normal, for the centre of mass of the kicked atoms with any ligands that hung on them, less any that have broken away. Their moment is that within the PAW spheres, which hold only part of it.", "columns": ["fs", "rise_Å", "kinetic_energy_eV", "the_cell's_potential_energy_eV", "pull_back_eV_per_Å", "moment_μB"], "rows": [[13.15, 0.58, 3.14, 0.72, 2.04, 0.0], [24.68, 1.02, 2.21, 1.46, 2.14, 0.0], [41.51, 1.52, 1.19, 2.14, 1.88, 0.0], [68.18, 2.03, 0.29, 2.65, 1.73, 0.0], [176.31, 2.56, 0.37, 2.77, 1.75, 0.2]], "hardest_pull_eV_per_Å": 2.16, "at_a_rise_of_Å": 0.93, "as_Cl₂Ge_comes_clear": {"angle_from_the_normal_deg": 18, "kinetic_energy_of_its_sideways_motion_eV": 0.01, "kinetic_energy_of_its_rotation_and_vibration_eV": 0.81, "kinetic_energy_of_the_slab_eV": 1.28, "largest_move_of_an_atom_of_the_slab_Å": 1.68}}, "least_energy_of_a_particle_that_could_give_the_kick": {"about": "By the kinematics of one elastic head-on collision, from the r²SCAN threshold. They hold only for one direct hit from behind the atom, as by an electron that has crossed a thin foil, and aren't thresholds for a plasma's ions.", "an_ion_eV": {"He": 10.4, "Ne": 4.12, "Ar": 3.82, "Kr": 4.56, "Xe": 5.69}, "an_electron_keV": 58.2}, "tests_of_the_method": {"The frozen removal energy in r²SCAN on a Γ-centred 3×3 mesh": {"eV": 3.46, "difference_eV": 0.0, "difference_%": 0.0}}, "structure": {"about": "In Å, with atoms counted from 0.", "cell": [[11.313, 0.0, 0.0], [0.0, 11.313, 0.0], [0.0, 0.0, 27.1]], "symbols": ["Ge", "Ge", "Ge", "Ge", "Ge", "Ge", "Ge", "Ge", "Ge", "Ge", "Ge", "Ge", "Ge", "Ge", "Ge", "Ge", "H", "H", "H", "H", "H", "H", "H", "H", "H", "H", "H", "H", "H", "H", "H", "H", "Ge", "Ge", "Ge", "Ge", "Ge", "Ge", "Ge", "Ge", "Ge", "Ge", "Ge", "Ge", "Ge", "Ge", "Ge", "Ge", "Ge", "Ge", "Ge", "Ge", "Ge", "Ge", "Ge", "Ge", "Ge", "Ge", "Ge", "Ge", "Ge", "Ge", "Ge", "Ge", "Ge", "Ge", "Ge", "Ge", "Ge", "Ge", "Ge", "Ge", "Cl", "Cl", "Cl", "Cl", "Cl", "Cl", "Cl", "Cl", "Cl", "Cl", "Cl", "Cl"], "positions": [[8.485, 5.657, 2.938], [0.0, 8.485, 2.938], [8.485, 0.0, 2.938], [0.0, 2.828, 2.938], [2.828, 5.657, 2.938], [5.657, 8.485, 2.938], [2.828, 0.0, 2.938], [5.657, 2.828, 2.938], [9.899, 4.243, 4.352], [1.414, 7.071, 4.352], [9.899, 9.899, 4.352], [1.414, 1.414, 4.352], [4.243, 4.243, 4.352], [7.071, 7.071, 4.352], [4.243, 9.899, 4.352], [7.071, 1.414, 4.352], [7.63, 4.815, 2.007], [9.34, 6.498, 2.007], [0.842, 9.34, 2.007], [10.472, 7.63, 2.007], [7.648, 10.459, 2.0], [9.322, 0.855, 2.0], [10.459, 1.992, 2.0], [0.855, 3.665, 2.0], [1.992, 4.802, 2.0], [3.665, 6.511, 2.0], [4.802, 7.648, 2.0], [6.511, 9.322, 2.0], [1.974, 10.472, 2.007], [3.683, 0.842, 2.007], [4.815, 1.974, 2.007], [6.498, 3.683, 2.007], [-0.02, 5.627, 5.805], [2.804, 8.52, 5.693], [11.308, 0.003, 5.769], [2.811, 2.845, 5.76], [5.688, 5.656, 5.77], [8.478, 8.472, 5.765], [5.662, 11.313, 5.798], [8.512, 2.819, 5.781], [1.414, 4.215, 7.245], [4.232, 7.153, 7.049], [1.406, 9.875, 7.142], [4.223, 1.451, 7.173], [7.13, 4.244, 7.215], [9.81, 7.012, 7.211], [7.089, 9.862, 7.222], [9.937, 1.418, 7.237], [2.871, 5.759, 8.47], [5.62, 8.442, 8.597], [2.825, -0.017, 8.528], [5.626, 2.898, 8.591], [8.493, 5.62, 8.813], [11.289, 8.41, 8.507], [8.495, -0.005, 8.631], [0.06, 2.761, 8.764], [4.602, 4.773, 9.863], [6.406, 6.526, 9.943], [4.265, 9.942, 9.966], [7.041, 1.452, 9.964], [10.092, 4.27, 10.246], [1.459, 7.102, 9.968], [10.026, 9.902, 9.947], [1.511, 1.253, 10.171], [3.122, 4.274, 11.799], [11.282, 5.635, 13.801], [5.297, 0.398, 11.315], [8.424, 2.849, 11.402], [12.075, 5.306, 11.481], [2.436, 8.961, 11.208], [0.569, 10.617, 11.352], [3.289, 1.851, 11.8], [11.969, 7.104, 15.187], [8.822, 8.588, 11.193], [2.701, 1.126, 13.752], [6.83, 3.798, 12.548], [6.068, 11.0, 13.196], [3.053, -2.827, 13.211], [-0.029, 10.398, 13.416], [3.684, 5.036, 13.742], [11.56, 3.734, 14.765], [9.161, 5.96, 13.634], [6.182, 7.153, 12.014], [9.455, 1.568, 12.785]], "held_atoms": [0, 1, 2, 3, 4, 5, 6, 7, 8, 9, 10, 11, 12, 13, 14, 15, 16, 17, 18, 19, 20, 21, 22, 23, 24, 25, 26, 27, 28, 29, 30, 31], "kicked_atoms": [72], "direction_of_the_kick": [0, 0, 1], "moves_of_over_0.2_Å_by_the_end_of_the_trial_at_3.905_eV": {"Ge 65": [0.37, -0.34, 3.56], "Ge 68": [0.03, -0.29, 0.13], "Cl 72": [-2.3, -2.85, 2.08], "Cl 75": [0.56, 0.39, 0.19], "Cl 77": [-0.26, -0.35, 0.02], "Cl 80": [-0.04, 1.04, -1.32], "Cl 81": [1.8, 1.33, 2.9], "Cl 83": [0.15, -0.11, -0.11]}}, "run_times": ["r²SCAN relaxation in VASP (84 atoms): 676 s on 32 vCPUs (AMD EPYC).", "single point in VASP (r²SCAN), 11 runs (80 to 84 atoms): 146 to 929 s each on 32 vCPUs (AMD EPYC, Intel Xeon).", "single points of a free atom or molecule in VASP, in several spin states (r²SCAN), 5 runs (1 to 4 atoms): 31 to 236 s each on 16 vCPUs (AMD EPYC).", "a leg of a r²SCAN trajectory in VASP, 26 runs (84 atoms): 552 to 4,975 s each on 32 vCPUs (AMD EPYC, Intel Xeon).", "single points in VASP (r²SCAN, r²SCAN+rVV10, PBEsol, RPBE), 2 runs (83 to 84 atoms): 300 to 593 s each on 32 vCPUs (AMD EPYC).", "single points of a free atom or molecule in VASP, in several spin states (r²SCAN, r²SCAN+rVV10, PBEsol, RPBE) (1 atoms): 41 s on 16 vCPUs (AMD EPYC).", "r²SCAN single point in VASP, with Bader's charges by critic2 (84 atoms): 146 s on 32 vCPUs (AMD EPYC).", "single points in VASP (r²SCAN, HSE06), 2 runs (83 to 84 atoms): 1,361 to 2,035 s each on 32 vCPUs (AMD EPYC, Intel Xeon).", "single points of a free atom or molecule in VASP, in several spin states (r²SCAN, HSE06) (1 atoms): 42 s on 16 vCPUs (Intel Xeon)."]}